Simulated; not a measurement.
{"formula": "Li4ScCrO6", "space_group": "C2", "property": "band gap", "method": {"name": "HSE06, without phonons or spin–orbit coupling", "program": "dft", "known_error": "In our tests on 44 magnetic insulators of 3d metals, HSE06 missed the measured gap, mostly an edge of absorption, by 0.7 eV on average, and was usually too wide."}, "notes": ["Coordinates of k are in the reciprocal axes of the conventional cell.", "The remaining notes are on the crystal's structure and ground state.", "r²SCAN+U can choose the wrong magnetic order, or give one to a crystal that really has none."], "caution": "The crystal's structure or ground state is in some doubt; see the notes after the results.", "structure": {"cell": {"a": 5.064, "b": 8.87, "c": 5.013, "beta": 108.93}, "sites": [["Li", "2a", 0, 0, 0], ["Li", "2a", 0, 0.3114, 0], ["Li", "2a", 0, 0.6415, 0], ["Li", "2b", 0, 0.1587, 0.5], ["Sc", "2b", 0, 0.8164, 0.5], ["Cr", "2b", 0, 0.4863, 0.5], ["O", "4c", 0.223, 0.4872, 0.2816], ["O", "4c", 0.2273, 0.6441, 0.7372], ["O", "4c", 0.2326, 0.3385, 0.7325]], "relaxed_in": "r²SCAN+U (U = 1 eV on Cr)", "starting_structure": "a calculated one from the Open Quantum Materials Database"}, "values": {"band_gap_eV": 2.26, "gap_type": "direct", "valence_top_at": "Γ", "conduction_bottom_at": "Γ", "least_direct_gap_eV": 2.26, "sizes_of_the_largest_moments_within_atomic_spheres_μB": {"Cr": 0.9}}, "ground_state": {"method": "r²SCAN+U", "program": "dft", "energy_above_hull_meV_per_atom": 90, "band_gap_eV": 0.72, "magnetic_order": "ferromagnetic", "kind_of_order_is_decided_in_this_method": false}, "notes_on_the_results": {"notes": ["Both edges belong to the majority spin.", "The conduction bands are as low at the zone-boundary point k = (0.5, 0.5, −0.5), to within 0.01 eV.", "The remaining notes are on the crystal's structure and ground state.", "The magnetic order is undecided, since the lowest states are too close to rank with confidence.", "The gap depends on the order: in r²SCAN+U and on the same k-points, another state, with opposed spins and no net moment, has a gap that is 0.14 eV wider."]}, "run_times": {"this_property": ["HSE06 single point with band energies (12 atoms, 4×4×4 k-mesh, bands at 6 k-points, spin-polarised): 46 s on 16 vCPUs (Intel Xeon)."]}}